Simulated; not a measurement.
{"formula": "Sc2Ni21B6", "space_group": "Fm-3m", "property": "relaxed structure and formation energy", "method": {"name": "r²SCAN", "program": "dft", "known_error": "On magnetic metals in our tests, it missed measured formation enthalpies by 0.08 eV per atom and volumes by 2% on average. Its competing phases and elements may have used one too. Put on one zero, their energies agreed within 0.13 meV per atom in nine of ten, but about one magnetic run in fifty ended in another state."}, "notes": ["A learned potential took the relaxation's first steps, and DFT finished it. No distortion of lower symmetry was looked for, except any that an order of spins or orbitals brings, so the crystal may be unstable against one.", "The hull is built from a list of measured and predicted phases of these elements, in the same method. Most of those were relaxed by a learned potential and then loosely by DFT, which in a few left the potential's cell as it was.", "In our tests the cohesive energies of 22 transition metals missed by 0.4 eV per atom on average, and a compound carries its elements' errors in proportion.", "The states at the Fermi level are averaged over about 0.1 eV.", "A label such as Ni1 counts that element's sites, in the structure's order.", "Our list of phases has no other structure of this formula, so none was compared."], "caution": "Some of these results are doubtful; see the notes after them.", "values": {"formation_energy_eV_per_atom": -0.365, "energy_above_hull_meV_per_atom": 0, "cohesive_energy_eV_per_atom": 5.29, "band_gap_eV": 0.0, "states_at_fermi_level_per_eV_per_atom": 0.51, "unenhanced_sommerfeld_coefficient_mJ_per_K2_per_mol_of_atoms": 1.21, "density_g_per_cm3": 8.04, "volume_Å3_per_atom": 9.88, "magnetic_order": "ferromagnetic", "kind_of_order_is_decided_in_this_method": true, "net_moment_μB_per_formula_unit": 1.07, "dimensions_of_bonding": 3, "is_polar": false, "nearest_neighbours_Å": {"Ni–B": 2.06, "Ni–Ni": 2.4, "Sc–Ni": 2.45}, "neighbours": {"Sc": "16 Ni (4 at 2.45 and 12 at 2.88 Å)", "Ni1": "12 Ni at 2.50 Å", "Ni2": "3 B at 2.08 Å, 9 Ni (3 at 2.40 and 6 at 2.62 Å) and 1 Sc at 2.45 Å", "Ni3": "2 B at 2.06 Å (152° apart), 10 Ni (1 at 2.40, 5 at 2.50 and 4 at 2.62 Å) and 2 Sc at 2.88 Å", "B": "8 Ni (4 at 2.06 and 4 at 2.08 Å) [BNi₈ square antiprism]"}, "lowest_mixture_of_other_formulas": [{"formula": "Sc3Ni20B6", "space_group": "Fm-3m", "share_of_atoms": 0.667, "formation_energy_eV_per_atom": -0.429, "structure_is_from": "the Materials Project"}, {"formula": "Ni3B", "space_group": "Pnma", "share_of_atoms": 0.276, "formation_energy_eV_per_atom": -0.241, "structure_is_from": "the Materials Project"}, {"formula": "Ni", "share_of_atoms": 0.058}], "energy_above_that_mixture_meV_per_atom": -12}, "measured": ["Measured at an unlisted temperature: a = 10.594 Å (Gumeniuk et al., Zeitschrift für Kristallographie - New Crystal Structures 223, 327, 2008; COD 8102995). The relaxed volume is 3.7% smaller. In the measured cell, the relaxed fractional coordinates put every atom within 0.02 Å of its measured place.", "Measured: volume 10.25 Å³/atom (293 K, diffraction)."], "structure": {"cell": {"a": 10.463}, "sites": [["Sc", "8c", 0.25, 0.25, 0.25], ["Ni", "4a", 0, 0, 0], ["Ni", "32f", 0.3854, 0.3854, 0.3854], ["Ni", "48h", 0, 0.1691, 0.1691], ["B", "24e", 0.2708, 0, 0]], "relaxed_in": "r²SCAN", "before_relaxation": {"source": "a measured one from the Crystallography Open Database", "space_group": "Fm-3m", "cell": {"a": 10.594}, "sites": [["Sc", "8c", 0.25, 0.25, 0.25], ["Ni", "4a", 0, 0, 0], ["Ni", "32f", 0.3856, 0.3856, 0.3856], ["Ni", "48h", 0, 0.1697, 0.1697], ["B", "24e", 0.2691, 0, 0]]}}, "notes_on_the_results": {"notes": ["The formation energy is relative to hcp Sc (ferromagnetic in r²SCAN, unlike the real metal; the moments lower it by about 40 meV per atom), ferromagnetic fcc Ni and α-rhombohedral B.", "The relaxed crystal is itself among the listed phases, one from the Materials Project, and the Materials Project or the COD lists a sample in its space group.", "DFT often gives a metal weak moments that the real one lacks, so this one's may not be real."]}, "run_times": {"relaxation_and_ground_state": ["r²SCAN single point, 2 runs (29 atoms): 23 s (6×6×6 k-mesh, light settings) and 25 s (3×3×3 k-mesh, spin-polarised) on 4 vCPUs (AMD EPYC).", "r²SCAN single point, 5 runs (spin-polarised): from 17 s (29 atoms, 6×6×6 k-mesh, light settings) to 2.5 min (58 atoms, 256 k-points) on 16 vCPUs (AMD EPYC), summing to 5.1 min.", "r²SCAN relaxation (29 atoms, 5×5×5 k-mesh, spin-polarised, 5 steps): 19 s on 16 vCPUs (AMD EPYC).", "r²SCAN single point (58 atoms, 108 k-points, spin-polarised, light settings): 5.5 min on 16 vCPUs (AMD EPYC).", "r²SCAN single point with band energies (29 atoms, 8×8×8 k-mesh, bands at 47 k-points, spin-polarised): 62 s on 16 vCPUs (AMD EPYC).", "Together these used 3.3 vCPU-hours."]}}